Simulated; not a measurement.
{"formula": "Y6WO12", "space_group": "R-3", "property": "dielectric response", "method": {"name": "r²SCAN perturbation theory, at 0 K", "program": "dft", "known_error": "In our tests against measurements, in r²SCAN, electronic permittivities under 5, in transition metals' compounds, were typically 10% off (4 crystals), and static ones from 20 to 40 were 16% off (20, mostly measured at room temperature)."}, "notes": ["The indices and the reflectance, at normal incidence, hold well below the gap and above the vibrations, and the polarisability is by Clausius and Mossotti's relation. A single permittivity is a mean over directions, and the single index and the reflectance follow from the mean electronic permittivity. The principal indices are listed lowest first, and the birefringence is their spread.", "Tensors have x along a and y in the plane of a and b, and a Born tensor is that of the atom at its site's listed position, with a row for each direction of the field. An element's sites are numbered in the structure's order.", "The listed frequencies are harmonic, at Γ and transverse, with each degenerate set given once. Stability away from Γ wasn't calculated.", "The values leave out spin–orbit coupling.", "The remaining notes are on the crystal's structure and ground state.", "In a wide-gap oxide of Ti, V, Nb, Ta, Mo or W, the gap in r²SCAN is typically 0 to 15% below the measured edge of absorption, by our tests."], "structure": {"cell": {"a": 9.762, "c": 9.323}, "sites": [["Y", "18f", 0.0419, 0.2546, 0.6439], ["W", "3a", 0, 0, 0], ["O", "18f", 0.0318, 0.2234, 0.4002], ["O", "18f", 0.0377, 0.1825, 0.8878]], "relaxed_in": "r²SCAN", "starting_structure": "a measured one from the Crystallography Open Database"}, "values": {"static_permittivity": 22.5, "electronic_permittivity": 4.21, "ionic_permittivity": 18.3, "refractive_index": 2.05, "principal_refractive_indices": [2.017, 2.069, 2.069], "birefringence": 0.052, "reflectance_below_the_gap": 0.119, "electronic_polarisability_Å3_per_formula_unit": 31.7, "static_permittivity_tensor": [[25.3, 0, 0], [0, 25.3, 0], [0, 0, 16.7]], "electronic_permittivity_tensor": [[4.28, 0, 0], [0, 4.28, 0], [0, 0, 4.07]], "born_charges_e": [{"site": "Y", "mean": 3.87, "tensor": [[4.03, 0.26, -0.31], [0.19, 3.77, -0.18], [-0.39, 0.17, 3.83]]}, {"site": "W", "mean": 7.61, "tensor": [[8.15, -0.27, 0], [0.27, 8.15, 0], [0, 0, 6.53]]}, {"site": "O1", "mean": -2.55, "tensor": [[-2.75, -0.25, -0.11], [-0.2, -2.56, 0.12], [-0.06, -0.03, -2.35]]}, {"site": "O2", "mean": -2.59, "tensor": [[-1.94, 0.72, -0.34], [0.65, -3.26, 1.03], [-0.42, 1.18, -2.57]]}], "infrared_active_frequencies_cm-1": [124, 125, 155, 163, 213, 249, 249, 265, 321, 327, 360, 389, 399, 427, 490, 542, 574, 584], "permittivity_that_each_adds": [0.14, 3.29, 4.47, 0.1, 1.3, 0.16, 0.04, 1.16, 2.37, 3.04, 0.36, 0.05, 0.06, 1.19, 0.1, 0.14, 0.08, 0.2], "other_optical_frequencies_cm-1": [113, 149, 165, 169, 206, 213, 268, 289, 343, 353, 391, 419, 442, 463, 535, 579, 654, 797], "highest_polar_longitudinal_frequency_cm-1": 698}, "ground_state": {"method": "r²SCAN", "program": "dft", "energy_above_hull_meV_per_atom": 0, "magnetic_order": "none"}, "notes_on_the_results": {"notes": ["Of the 18.3 that the ions add to the mean permittivity, 4.47 comes from the vibration at 155 cm⁻¹ (kinetic energy 57% Y, 31% O and 12% W), 3.29 from that at 125 cm⁻¹ (51% Y, 28% W and 21% O) and 3.04 from that at 327 cm⁻¹ (66% O, 22% Y and 12% W). The lowest vibration that adds 0.1 or more is at 124 cm⁻¹ (82% Y and 14% W), and adds 0.14. The polar vibrations' mean frequency, weighted by what each adds and taken over inverse squares, is 187 cm⁻¹.", "The lowest optical vibration's kinetic energy is 89% Y and 11% O, and the highest one's 100% O.", "The structure's symmetry forbids piezoelectricity."]}, "run_times": {"this_property": ["r²SCAN DFPT Γ-point phonons, permittivity and Born charges with their ground state (19 atoms, 54 k-points, 96-point k-mesh for the field's response in a reduced basis): 3.3 min on 16 vCPUs (AMD EPYC)."]}}